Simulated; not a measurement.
{"formula": "Mn2Au3Zn", "space_group": "Cmmm", "property": "relaxed structure and formation energy", "method": {"name": "r²SCAN", "program": "our DFT code", "known_error": "On magnetic metals in our tests, it missed measured formation enthalpies by 0.08 eV per atom and volumes by 2% on average. Its competing phases and elements may have used any of our builds. Put on one zero, their energies agreed within 0.13 meV per atom in nine of ten, but about one magnetic run in fifty ended in another state."}, "notes": ["The values with spin–orbit coupling rest on a further run, with no atom moved and the spins started along c. All the others leave it out. In our tests on six compounds, our DFT code and VASP differed by 0.01 eV per atom on average in the coupling's effect on the formation energy.", "The hull is built from a list of measured and predicted phases of these elements, in the same method. Most of those were relaxed by a learned potential and then loosely by DFT, which in a few left the potential's cell as it was.", "In our tests the cohesive energies of 22 transition metals missed by 0.4 eV per atom on average, and a compound carries its elements' errors in proportion.", "The states at the Fermi level are averaged over about 0.1 eV.", "A label such as Mn1 counts that element's sites, in the structure's order.", "The formation energy is relative to antiferromagnetic δ-Mn (lower in r²SCAN than its usual form), fcc Au and hcp Zn.", "Our list of phases has no other structure of this formula, so none was compared.", "A non-collinear magnetic order, of which none was calculated, may be lower.", "r²SCAN can give a metal moments that are too large, or that the real one lacks, and can choose the wrong order.", "r²SCAN's large moments on Mn made several metals' volumes over 5% too large in our tests."], "values": {"formation_energy_eV_per_atom": -0.301, "energy_above_hull_meV_per_atom": 6, "cohesive_energy_eV_per_atom": 3.33, "band_gap_eV": 0.0, "states_at_fermi_level_per_eV_per_atom": 0.32, "unenhanced_sommerfeld_coefficient_mJ_per_K2_per_mol_of_atoms": 0.76, "density_g_per_cm3": 13.08, "volume_Å3_per_atom": 16.21, "magnetic_order": "ferrimagnetic", "kind_of_order_is_decided_in_this_method": true, "net_moment_μB_per_formula_unit": 4.47, "formation_energy_with_spin_orbit_eV_per_atom": -0.314, "band_gap_with_spin_orbit_eV": 0.0, "states_at_fermi_level_with_spin_orbit_per_eV_per_atom": 0.34, "dimensions_of_bonding": 3, "is_polar": false, "nearest_neighbours_Å": {"Au–Zn": 2.71, "Mn–Au": 2.75}, "neighbours": {"Mn1": "8 Au (4 at 2.77 and 4 at 2.81 Å) and 6 Mn (2 at 3.10 and 4 at 3.22 Å)", "Mn2": "8 Au (4 at 2.76 and 4 at 2.78 Å), 2 Mn at 3.10 Å and 4 Zn at 3.20 Å", "Mn3": "8 Au (2 at 2.75, 2 at 2.76 and 4 at 2.78 Å), 2 Zn at 3.10 Å and 4 Mn (2 at 3.22 and 2 at 3.27 Å)", "Au1": "2 Zn at 2.71 Å, 6 Mn (2 at 2.75, 2 at 2.76 and 2 at 2.77 Å) and 2 Au at 3.08 and 3.12 Å", "Au2": "3 Zn (2 at 2.75 and 1 at 2.76 Å), 5 Mn (1 at 2.76, 3 at 2.78 and 1 at 2.81 Å) and 6 Au at 3.04 to 3.26 Å", "Zn": "8 Au (2 at 2.71, 4 at 2.75 and 2 at 2.76 Å) and 4 Mn (2 at 3.10 and 2 at 3.20 Å)"}, "shortest_distances_of_other_pairs_Å": {"Zn–Zn": 3.31}, "lowest_mixture_of_other_formulas": [{"formula": "MnAu", "space_group": "P4/mmm", "share_of_atoms": 0.667, "formation_energy_eV_per_atom": -0.345, "structure_is_from": "the Materials Project"}, {"formula": "AuZn", "space_group": "P2_13", "share_of_atoms": 0.333, "formation_energy_eV_per_atom": -0.232, "structure_is_by_analogy": true}], "energy_above_that_mixture_meV_per_atom": 6}, "structure": {"cell": {"a": 4.574, "b": 13.73, "c": 6.193}, "sites": [["Mn", "2a", 0, 0, 0], ["Mn", "2d", 0, 0, 0.5], ["Mn", "4i", 0, 0.3349, 0], ["Au", "4l", 0, 0.5, 0.2517], ["Au", "8n", 0, 0.1696, 0.2546], ["Zn", "4j", 0, 0.3374, 0.5]], "relaxed_in": "r²SCAN", "before_relaxation": {"source": "a calculated one from the Alexandria database", "space_group": "P2/m", "cell": {"a": 4.567, "b": 6.336, "c": 7.152, "beta": 106.98}, "sites": [["Mn", "1a", 0, 0, 0], ["Mn", "1b", 0, 0.5, 0], ["Mn", "2m", 0.3212, 0, 0.67], ["Au", "2j", 0.5, 0.249, 0], ["Au", "4o", 0.183, 0.2495, 0.3354], ["Zn", "2n", 0.3183, 0.5, 0.6714]]}}, "notes_on_the_results": {"notes": ["DFT reaches this structure both by itself and after a learned potential has taken the relaxation's first steps. No distortion of lower symmetry was looked for, except any that an order of spins or orbitals brings, so the crystal may be unstable against one.", "The crystal's relaxation began in space group P2/m with 12 atoms in the primitive cell, and ended within 0.03 Å of the higher symmetry of space group Cmmm.", "The AuZn in the mixture lies 10 meV per atom below a measured form, which is in space group Pm-3m (COD 1510322)."]}, "run_times": {"relaxation_and_ground_state": ["The learned potential PET-OMat, first guess at the structure, which DFT may not use (12 atoms): 12 s on 4 vCPUs (AMD EPYC).", "Our DFT code, r²SCAN single point, 2 runs (12 atoms, 48 k-points, spin-polarised): 27 to 28 s each on 4 vCPUs (Intel Xeon).", "Our DFT code, r²SCAN single point, 29 runs (spin-polarised, light settings): from 9 s (12 atoms, 216 k-points) to 92 s (24 atoms, 120 k-points) on 16 vCPUs, summing to 19 min.", "Our DFT code, r²SCAN relaxation, 6 runs (12 atoms, spin-polarised): from 13 s (72 k-points, 5 steps) to 2.0 min (192 k-points, 13 steps) on 16 vCPUs (Intel Xeon), summing to 8.0 min.", "Our DFT code, r²SCAN single point with band energies (12 atoms, 432 k-points, bands at 340 k-points, spin-polarised): 34 s on 16 vCPUs (AMD EPYC).", "Our DFT code, r²SCAN single point with density of states (12 atoms, 96 k-points, 768-point k-mesh for the density of states, spin-polarised): 40 s on 16 vCPUs (Intel Xeon).", "Our DFT code, r²SCAN+SOC single point with density of states (12 atoms, 96 k-points, 768-point k-mesh for the density of states): 72 s on 16 vCPUs (Intel Xeon).", "Together these used 7.8 vCPU-hours."]}}